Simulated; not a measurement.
{"formula": "Ag3FeF8", "space_group": "P1", "property": "surface energy and band edges", "of": {"face": "(1 1 0)", "terminations": ["half a plane of Ag, with F at 1.06 Å beneath it as cut", "half a plane of Ag, with 2 F at 1.27 Å beneath it as cut"]}, "method": {"name": "r²SCAN on a slab", "program": "dft"}, "notes": ["The cut leaves half of one plane on each side, and a face that ends in a whole plane can have very different values.", "The cut breaks 7.4 Ag–F (2.30 to 2.51 Å) bonds per nm², for the two new faces together.", "The slab's two sides differ, so its energy and stress are their means, and any pair of numbers is in the order of the terminations.", "The slab is bare and stoichiometric. A learned potential (PET-OMat) chose its cut and starting positions, from which r²SCAN relaxed it, with its middle held.", "The remaining notes are on the crystal's structure and ground state.", "r²SCAN can choose the wrong magnetic order, or give one to a crystal that really has none."], "caution": "Some of these results are doubtful; see the notes after them.", "structure": {"cell": {"a": 5.508, "b": 6.034, "c": 6.609, "alpha": 88.93, "beta": 88.43, "gamma": 63.89}, "sites": [["Ag", "1a", 0, 0, 0], ["Ag", "1a", 0.0024, 0.5044, 0.7447], ["Ag", "1a", 0.4949, 0.5018, 0.2491], ["Fe", "1a", 0.9905, 0.0214, 0.4943], ["F", "1a", 0.1888, 0.6559, 0.4877], ["F", "1a", 0.2032, 0.6115, 0.0091], ["F", "1a", 0.2167, 0.0052, 0.2579], ["F", "1a", 0.2172, 0.0712, 0.6793], ["F", "1a", 0.7239, 0.0381, 0.3154], ["F", "1a", 0.7914, 0.3911, 0.0032], ["F", "1a", 0.7939, 0.3891, 0.4861], ["F", "1a", 0.806, 0.9674, 0.7352]], "relaxed_in": "r²SCAN", "starting_structure": "a calculated one from the Alexandria database", "slab": {"atoms": 144, "thickness_A": 29.2, "surface_cell": {"a": 6.12, "b": 13.22, "gamma": 89.6}}}, "values": {"mean_surface_energy_J_per_m2": null, "ionisation_energy_eV": null, "electron_affinity_eV": null}, "ground_state": {"method": "r²SCAN", "program": "dft", "energy_above_hull_meV_per_atom": 71, "magnetic_order": "antiferromagnetic", "kind_of_order_is_decided_in_this_method": false}, "notes_on_the_results": {"notes": ["More than 3.5 Å below the face, neighbouring atoms move 0.5 Å against each other as the slab relaxes, so it may no longer be a piece of this crystal. So its figures are unreliable, and none is given as a value.", "In r²SCAN+U (U = 2.5 eV on Fe) the crystal has a gap of 0.12 eV. Here it's relaxed and cut without the U, which our slabs keep only for closed shells, or for magnets with a clear gap. The slab's d or f electrons may still have settled in other orbitals than the crystal's, which isn't checked directly.", "The remaining notes are on the crystal's structure and ground state.", "The crystal's relaxation began in space group C222 with 12 atoms in the primitive cell, and didn't keep that symmetry.", "The magnetic order is undecided, since the lowest states are too close to rank with confidence.", "Without a U, the gap in r²SCAN of a compound with moments on an open d shell can be several times too narrow."], "on_the_method": {"known_error": "None applies, since it gives no value."}}, "run_times": {"this_property": ["The learned potential PET-OMat, first guess at the structure, which DFT may not use (24 atoms): 10 s on 4 vCPUs (Intel Xeon).", "The learned potential PET-OMat, screening and relaxations of candidate slabs, 4 runs: from 1.8 min (at most 96 atoms, 1 face) to 7.2 min (at most 96 atoms, 14 faces) on 16 vCPUs (AMD EPYC), summing to 15 min.", "r²SCAN single point, 31 runs (spin-polarised): from 39 s (24 atoms, 105 k-points) to 10 min (72 atoms, 81 k-points, cell with vacuum) on 16 vCPUs, summing to 2.3 h.", "r²SCAN single point, 4 runs (120 atoms, 45 k-points, spin-polarised, cell with vacuum): 11 to 18 min each on 32 vCPUs, summing to 54 min.", "r²SCAN relaxation in a fixed cell, 15 runs (spin-polarised, cell with vacuum): from 81 s (48 atoms, 8 k-points, 6 steps) to 10 min (72 atoms, 24 k-points, 8 steps) on 16 vCPUs, summing to 75 min.", "r²SCAN relaxation in a fixed cell, 2 runs (120 atoms, 18 k-points, spin-polarised, cell with vacuum): 11 min (7 steps) and 15 min (5 steps) on 32 vCPUs (Intel Xeon).", "HSE06 single point with band energies, 2 runs (24 atoms, 24 k-points, bands at 5 k-points, spin-polarised): 95 s to 1.8 min each on 16 vCPUs (AMD EPYC).", "PBEsol+U single point, 2 runs (24 atoms, 8 k-points, spin-polarised): 11 to 16 s each on 4 vCPUs.", "PBEsol+U search for the lowest filling of the orbitals (24 atoms, 8 k-points, spin-polarised, light settings): 64 s on 4 vCPUs (AMD EPYC).", "r²SCAN single point with band energies, 3 runs (spin-polarised): from 14 s (24 atoms, 24 k-points, bands at 1 k-point) to 25 min (144 atoms, 15 k-points, bands at 17 k-points, cell with vacuum) on 16 vCPUs, summing to 25 min.", "r²SCAN single point with band energies, 2 runs (120 atoms, 45 k-points, bands at 17 k-points, spin-polarised, cell with vacuum): 9.8 to 15 min each on 32 vCPUs.", "HSE06 single point, 5 runs (spin-polarised, cell with vacuum): from 8.6 min (48 atoms, 8 k-points) to 20 min (72 atoms, 8 k-points) on 16 vCPUs (AMD EPYC), summing to 73 min.", "Together these used 144 vCPU-hours.", "These runs were for 6 cuts of its faces together."]}}